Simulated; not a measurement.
{"series": "Responses to fields and strains: Ga0.75Sc0.25N with n Gd on cation sites, in a cell of 48 formula units, stress-free", "what_changes": "the number n", "about": "These values are gathered from the members' own records, and the series may have further members that aren't given here. A pair of members is compared in the methods that have both. The methods disagree on it if two put it in opposite orders, each by more than any stated margin, and it's otherwise too close to tell if one is within that margin. Signs are counted likewise. A percentage is null where the mean size is within the margin. Agreement between methods doesn't show that they're right.", "quantities": [{"quantity": "the wurtzite phase's static permittivity along c", "methods_and_checks": ["DFT, for one domain at 0 K, from structures that the learned potential PET-MAD proposed. Each functional has its own relaxations. Against measurements, the static permittivity of stress-free cells in r²SCAN+rVV10 had errors of +0 to +1% (2 values) in GaN."], "members": [{"member": "n = 0 (Ga36Sc12N48)", "r²SCAN+rVV10": 12.5, "r²SCAN": 12.57, "PBEsol": 13.21, "LDA": 12.82, "HSE06": 12.13}, {"member": "n = 1 (Ga35Sc12GdN48)", "r²SCAN+rVV10": 12.81, "r²SCAN": 12.87, "PBEsol": 13.54, "LDA": 13.17, "HSE06": 12.41}, {"member": "n = 2 (Ga34Sc12Gd2N48)", "r²SCAN+rVV10": 13.11, "r²SCAN": 13.16, "PBEsol": 13.86, "LDA": 13.51, "HSE06": 12.7}, {"member": "n = 4 (Ga32Sc12Gd4N48)", "r²SCAN+rVV10": 14.01, "r²SCAN": 14.05, "PBEsol": 14.84, "LDA": 14.5, "HSE06": 13.54}, {"member": "n = 6 (Ga30Sc12Gd6N48)", "r²SCAN+rVV10": 15.09, "r²SCAN": 15.1, "PBEsol": 16.0, "LDA": 15.66, "HSE06": 14.53}, {"member": "n = 8 (Ga28Sc12Gd8N48)", "r²SCAN+rVV10": 15.42, "r²SCAN": 15.47, "PBEsol": 16.36, "LDA": 15.99, "HSE06": 14.92}], "agreement": {"margin": 0.05, "all methods": {"on_each_member's_sign": {"agree": 6, "disagree": 0}, "on_each_pair's_order": {"agree": 15, "disagree": 0}}, "r²SCAN against r²SCAN+rVV10": {"on_each_member's_sign": {"agree": 6, "disagree": 0}, "on_each_pair's_order": {"agree": 15, "disagree": 0}, "mean_difference": 0.0467, "mean_absolute_difference_as_percent_of_the_mean_size": 0.3, "mean_absolute_difference_in_changes_between_members_as_percent_of_their_mean_size": 1.6}, "PBEsol against r²SCAN+rVV10": {"on_each_member's_sign": {"agree": 6, "disagree": 0}, "on_each_pair's_order": {"agree": 15, "disagree": 0}, "mean_difference": 0.812, "mean_absolute_difference_as_percent_of_the_mean_size": 5.9, "mean_absolute_difference_in_changes_between_members_as_percent_of_their_mean_size": 7.9}, "LDA against r²SCAN+rVV10": {"on_each_member's_sign": {"agree": 6, "disagree": 0}, "on_each_pair's_order": {"agree": 15, "disagree": 0}, "mean_difference": 0.452, "mean_absolute_difference_as_percent_of_the_mean_size": 3.3, "mean_absolute_difference_in_changes_between_members_as_percent_of_their_mean_size": 8.8}, "HSE06 against r²SCAN+rVV10": {"on_each_member's_sign": {"agree": 6, "disagree": 0}, "on_each_pair's_order": {"agree": 15, "disagree": 0}, "mean_difference": -0.452, "mean_absolute_difference_as_percent_of_the_mean_size": 3.3, "mean_absolute_difference_in_changes_between_members_as_percent_of_their_mean_size": 5.9}}}, {"quantity": "the wurtzite phase's e33, in C/m²", "methods_and_checks": ["DFT, for one domain at 0 K, from structures that the learned potential PET-MAD proposed. Each functional has its own relaxations. This quantity wasn't checked against measurements in GaN."], "members": [{"member": "n = 0 (Ga36Sc12N48)", "r²SCAN+rVV10": 1.52, "r²SCAN": 1.43, "PBEsol": 1.48, "LDA": 1.58, "HSE06": 1.45}, {"member": "n = 1 (Ga35Sc12GdN48)", "r²SCAN+rVV10": 1.58, "r²SCAN": 1.49, "PBEsol": 1.55, "LDA": 1.65, "HSE06": 1.51}, {"member": "n = 2 (Ga34Sc12Gd2N48)", "r²SCAN+rVV10": 1.67, "r²SCAN": 1.57, "PBEsol": 1.65, "LDA": 1.76, "HSE06": 1.6}, {"member": "n = 4 (Ga32Sc12Gd4N48)", "r²SCAN+rVV10": 1.87, "r²SCAN": 1.77, "PBEsol": 1.88, "LDA": 2.0, "HSE06": 1.8}, {"member": "n = 6 (Ga30Sc12Gd6N48)", "r²SCAN+rVV10": 2.11, "r²SCAN": 2.0, "PBEsol": 2.14, "LDA": 2.27, "HSE06": 2.01}, {"member": "n = 8 (Ga28Sc12Gd8N48)", "r²SCAN+rVV10": 2.1, "r²SCAN": 2.0, "PBEsol": 2.14, "LDA": 2.25, "HSE06": 2.02}], "agreement": {"margin": 0.015, "all methods": {"on_each_member's_sign": {"agree": 6, "disagree": 0}, "on_each_pair's_order": {"agree": 14, "disagree": 0, "too_close_to_tell": 1}}, "r²SCAN against r²SCAN+rVV10": {"on_each_member's_sign": {"agree": 6, "disagree": 0}, "on_each_pair's_order": {"agree": 14, "disagree": 0, "too_close_to_tell": 1}, "mean_difference": -0.0983, "mean_absolute_difference_as_percent_of_the_mean_size": 5.4, "mean_absolute_difference_in_changes_between_members_as_percent_of_their_mean_size": 2.8}, "PBEsol against r²SCAN+rVV10": {"on_each_member's_sign": {"agree": 6, "disagree": 0}, "on_each_pair's_order": {"agree": 14, "disagree": 0, "too_close_to_tell": 1}, "mean_difference": -0.00167, "mean_absolute_difference_as_percent_of_the_mean_size": 1.6, "mean_absolute_difference_in_changes_between_members_as_percent_of_their_mean_size": 13.0}, "LDA against r²SCAN+rVV10": {"on_each_member's_sign": {"agree": 6, "disagree": 0}, "on_each_pair's_order": {"agree": 14, "disagree": 0, "too_close_to_tell": 1}, "mean_difference": 0.11, "mean_absolute_difference_as_percent_of_the_mean_size": 6.1, "mean_absolute_difference_in_changes_between_members_as_percent_of_their_mean_size": 16.6}, "HSE06 against r²SCAN+rVV10": {"on_each_member's_sign": {"agree": 6, "disagree": 0}, "on_each_pair's_order": {"agree": 14, "disagree": 0, "too_close_to_tell": 1}, "mean_difference": -0.0767, "mean_absolute_difference_as_percent_of_the_mean_size": 4.2, "mean_absolute_difference_in_changes_between_members_as_percent_of_their_mean_size": 3.8}}}, {"quantity": "the wurtzite phase's d33 with its plane clamped, in pm/V", "methods_and_checks": ["DFT, for one domain at 0 K, from structures that the learned potential PET-MAD proposed. Each functional has its own relaxations. This quantity wasn't checked against measurements in GaN."], "members": [{"member": "n = 0 (Ga36Sc12N48)", "r²SCAN+rVV10": 5.64, "r²SCAN": 5.3, "PBEsol": 5.78, "LDA": 5.87, "HSE06": 5.33}, {"member": "n = 1 (Ga35Sc12GdN48)", "r²SCAN+rVV10": 6.09, "r²SCAN": 5.73, "PBEsol": 6.3, "LDA": 6.4, "HSE06": 5.76}, {"member": "n = 2 (Ga34Sc12Gd2N48)", "r²SCAN+rVV10": 6.76, "r²SCAN": 6.35, "PBEsol": 7.06, "LDA": 7.19, "HSE06": 6.38}, {"member": "n = 4 (Ga32Sc12Gd4N48)", "r²SCAN+rVV10": 8.22, "r²SCAN": 7.78, "PBEsol": 8.8, "LDA": 8.9, "HSE06": 7.82}, {"member": "n = 6 (Ga30Sc12Gd6N48)", "r²SCAN+rVV10": 10.31, "r²SCAN": 9.73, "PBEsol": 11.16, "LDA": 11.34, "HSE06": 9.69}, {"member": "n = 8 (Ga28Sc12Gd8N48)", "r²SCAN+rVV10": 10.72, "r²SCAN": 10.21, "PBEsol": 11.65, "LDA": 11.69, "HSE06": 10.26}], "agreement": {"margin": 0.05, "all methods": {"on_each_member's_sign": {"agree": 6, "disagree": 0}, "on_each_pair's_order": {"agree": 15, "disagree": 0}}, "r²SCAN against r²SCAN+rVV10": {"on_each_member's_sign": {"agree": 6, "disagree": 0}, "on_each_pair's_order": {"agree": 15, "disagree": 0}, "mean_difference": -0.44, "mean_absolute_difference_as_percent_of_the_mean_size": 5.5, "mean_absolute_difference_in_changes_between_members_as_percent_of_their_mean_size": 4.3}, "PBEsol against r²SCAN+rVV10": {"on_each_member's_sign": {"agree": 6, "disagree": 0}, "on_each_pair's_order": {"agree": 15, "disagree": 0}, "mean_difference": 0.502, "mean_absolute_difference_as_percent_of_the_mean_size": 6.3, "mean_absolute_difference_in_changes_between_members_as_percent_of_their_mean_size": 15.6}, "LDA against r²SCAN+rVV10": {"on_each_member's_sign": {"agree": 6, "disagree": 0}, "on_each_pair's_order": {"agree": 15, "disagree": 0}, "mean_difference": 0.608, "mean_absolute_difference_as_percent_of_the_mean_size": 7.6, "mean_absolute_difference_in_changes_between_members_as_percent_of_their_mean_size": 15.8}, "HSE06 against r²SCAN+rVV10": {"on_each_member's_sign": {"agree": 6, "disagree": 0}, "on_each_pair's_order": {"agree": 15, "disagree": 0}, "mean_difference": -0.417, "mean_absolute_difference_as_percent_of_the_mean_size": 5.2, "mean_absolute_difference_in_changes_between_members_as_percent_of_their_mean_size": 5.0}}}, {"quantity": "the wurtzite phase's thickness coupling kt², in %", "methods_and_checks": ["DFT, for one domain at 0 K, from structures that the learned potential PET-MAD proposed. Each functional has its own relaxations. This quantity wasn't checked against measurements in GaN."], "members": [{"member": "n = 0 (Ga36Sc12N48)", "r²SCAN+rVV10": 7.2, "r²SCAN": 6.4, "PBEsol": 6.8, "LDA": 7.5, "HSE06": 6.7}, {"member": "n = 1 (Ga35Sc12GdN48)", "r²SCAN+rVV10": 7.8, "r²SCAN": 7.0, "PBEsol": 7.5, "LDA": 8.3, "HSE06": 7.3}, {"member": "n = 2 (Ga34Sc12Gd2N48)", "r²SCAN+rVV10": 8.9, "r²SCAN": 7.9, "PBEsol": 8.7, "LDA": 9.6, "HSE06": 8.3}, {"member": "n = 4 (Ga32Sc12Gd4N48)", "r²SCAN+rVV10": 11.0, "r²SCAN": 10.0, "PBEsol": 11.2, "LDA": 12.2, "HSE06": 10.5}, {"member": "n = 6 (Ga30Sc12Gd6N48)", "r²SCAN+rVV10": 14.0, "r²SCAN": 12.7, "PBEsol": 14.4, "LDA": 15.7, "HSE06": 13.1}, {"member": "n = 8 (Ga28Sc12Gd8N48)", "r²SCAN+rVV10": 14.2, "r²SCAN": 13.0, "PBEsol": 14.7, "LDA": 15.7, "HSE06": 13.6}], "agreement": {"margin": 0.15, "all methods": {"on_each_member's_sign": {"agree": 6, "disagree": 0}, "on_each_pair's_order": {"agree": 14, "disagree": 0, "too_close_to_tell": 1}}, "r²SCAN against r²SCAN+rVV10": {"on_each_member's_sign": {"agree": 6, "disagree": 0}, "on_each_pair's_order": {"agree": 15, "disagree": 0}, "mean_difference": -1.02, "mean_absolute_difference_as_percent_of_the_mean_size": 9.7, "mean_absolute_difference_in_changes_between_members_as_percent_of_their_mean_size": 6.6}, "PBEsol against r²SCAN+rVV10": {"on_each_member's_sign": {"agree": 6, "disagree": 0}, "on_each_pair's_order": {"agree": 15, "disagree": 0}, "mean_difference": 0.0333, "mean_absolute_difference_as_percent_of_the_mean_size": 3.2, "mean_absolute_difference_in_changes_between_members_as_percent_of_their_mean_size": 12.6}, "LDA against r²SCAN+rVV10": {"on_each_member's_sign": {"agree": 6, "disagree": 0}, "on_each_pair's_order": {"agree": 14, "disagree": 0, "too_close_to_tell": 1}, "mean_difference": 0.983, "mean_absolute_difference_as_percent_of_the_mean_size": 9.4, "mean_absolute_difference_in_changes_between_members_as_percent_of_their_mean_size": 18.9}, "HSE06 against r²SCAN+rVV10": {"on_each_member's_sign": {"agree": 6, "disagree": 0}, "on_each_pair's_order": {"agree": 15, "disagree": 0}, "mean_difference": -0.6, "mean_absolute_difference_as_percent_of_the_mean_size": 5.7, "mean_absolute_difference_in_changes_between_members_as_percent_of_their_mean_size": 4.3}}}, {"quantity": "the wurtzite phase's C33, in GPa", "methods_and_checks": ["DFT, for one domain at 0 K, from structures that the learned potential PET-MAD proposed. Each functional has its own relaxations. Against measurements, the stiffness of stress-free cells in r²SCAN+rVV10 had errors of −2 to +5% (5 values) in GaN."], "members": [{"member": "n = 0 (Ga36Sc12N48)", "r²SCAN+rVV10": 269.0, "r²SCAN": 270.0, "PBEsol": 256.0, "LDA": 269.0, "HSE06": 273.0}, {"member": "n = 1 (Ga35Sc12GdN48)", "r²SCAN+rVV10": 260.0, "r²SCAN": 260.0, "PBEsol": 246.0, "LDA": 258.0, "HSE06": 263.0}, {"member": "n = 2 (Ga34Sc12Gd2N48)", "r²SCAN+rVV10": 248.0, "r²SCAN": 248.0, "PBEsol": 234.0, "LDA": 246.0, "HSE06": 251.0}, {"member": "n = 4 (Ga32Sc12Gd4N48)", "r²SCAN+rVV10": 228.0, "r²SCAN": 228.0, "PBEsol": 214.0, "LDA": 225.0, "HSE06": 230.0}, {"member": "n = 6 (Ga30Sc12Gd6N48)", "r²SCAN+rVV10": 205.0, "r²SCAN": 205.0, "PBEsol": 191.0, "LDA": 201.0, "HSE06": 207.0}, {"member": "n = 8 (Ga28Sc12Gd8N48)", "r²SCAN+rVV10": 196.0, "r²SCAN": 196.0, "PBEsol": 183.0, "LDA": 193.0, "HSE06": 197.0}], "agreement": {"margin": 1.5, "all methods": {"on_each_member's_sign": {"agree": 6, "disagree": 0}, "on_each_pair's_order": {"agree": 15, "disagree": 0}}, "r²SCAN against r²SCAN+rVV10": {"on_each_member's_sign": {"agree": 6, "disagree": 0}, "on_each_pair's_order": {"agree": 15, "disagree": 0}, "mean_difference": 0.167, "mean_absolute_difference_as_percent_of_the_mean_size": 0.1, "mean_absolute_difference_in_changes_between_members_as_percent_of_their_mean_size": 0.9}, "PBEsol against r²SCAN+rVV10": {"on_each_member's_sign": {"agree": 6, "disagree": 0}, "on_each_pair's_order": {"agree": 15, "disagree": 0}, "mean_difference": -13.7, "mean_absolute_difference_as_percent_of_the_mean_size": 5.8, "mean_absolute_difference_in_changes_between_members_as_percent_of_their_mean_size": 1.5}, "LDA against r²SCAN+rVV10": {"on_each_member's_sign": {"agree": 6, "disagree": 0}, "on_each_pair's_order": {"agree": 15, "disagree": 0}, "mean_difference": -2.33, "mean_absolute_difference_as_percent_of_the_mean_size": 1.0, "mean_absolute_difference_in_changes_between_members_as_percent_of_their_mean_size": 4.4}, "HSE06 against r²SCAN+rVV10": {"on_each_member's_sign": {"agree": 6, "disagree": 0}, "on_each_pair's_order": {"agree": 15, "disagree": 0}, "mean_difference": 2.5, "mean_absolute_difference_as_percent_of_the_mean_size": 1.1, "mean_absolute_difference_in_changes_between_members_as_percent_of_their_mean_size": 3.5}}}]}